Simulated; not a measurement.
{"formula": "C2PCl9", "space_group": "R-3m", "property": "refractive index and optical absorption", "method": {"name": "r²SCAN+rVV10 by independent particles, moved to HSE06's gap, without excitons, local fields, phonons or spin–orbit coupling", "program": "dft", "known_error": "In our tests on three crystals of molecules or rare-gas atoms the refractive index was 6 to 9% too high, partly because their relaxed cells are denser than the measured ones."}, "notes": ["The onsets rest on HSE06's gap, which is too narrow in such crystals, and leave out excitons, which lower a real edge and so take back much of that error, or reverse it. In our two tests, that gap lay 0.3 and 0.4 eV above the measured edge of absorption.", "Coordinates of k are in the reciprocal axes of the conventional cell.", "The remaining notes are on the crystal's structure and ground state.", "In a crystal of molecules, the gap in r²SCAN+rVV10 was typically 35 to 45% narrower than by G₀W₀ in our tests."], "structure": {"cell": {"a": 10.293, "c": 17.363}, "sites": [["C", "6c", 0, 0, 0.127], ["C", "6c", 0, 0, 0.3595], ["P", "6c", 0, 0, 0.2429], ["Cl", "18h", 0.0936, 0.9064, 0.6056], ["Cl", "18h", 0.0936, 0.9064, 0.9073], ["Cl", "18h", 0.1147, 0.8853, 0.2432]], "relaxed_in": "r²SCAN+rVV10", "starting_structure": "a calculated one from the Materials Cloud three-dimensional crystals database, as copied in the data set Massive Atomic Diversity"}, "values": {"refractive_index_at_long_wavelengths": 1.87, "electronic_permittivity": 3.48, "refractive_index_at_589_nm": 1.9, "refractive_index_at_589_nm_by_polarisation": {"across c": 1.94, "along c": 1.82}, "birefringence_at_long_wavelengths": 0.115, "birefringence_at_589_nm": 0.118, "abbe_number": 35, "onset_of_direct_absorption_at_1_per_μm_eV": 4.85, "onset_above_band_gap_eV": 0.15, "onset_of_direct_absorption_at_10_per_μm_eV": 5.39, "direct_absorption_at_589_nm_per_μm": 0, "efficiency_of_an_ideal_solar_cell_0.5_μm_thick_by_direct_absorption_percent": 0.0}, "ground_state": {"method": "r²SCAN+rVV10", "program": "dft", "energy_above_hull_meV_per_atom": 136, "magnetic_order": "none"}, "notes_on_the_results": {"notes": ["Every transition is moved up by 0.81 eV, which makes the least direct gap 4.77 eV, as in HSE06. The band gap in HSE06 is 4.70 eV, and without phonons nothing is absorbed between the two.", "The transition across r²SCAN+rVV10's least direct gap, at a point near k = (0, 0, 1.3), is forbidden or nearly so: its Kane energy 2|p|²/m is under 0.01 eV. The first transition at that point whose mean Kane energy is 1 eV or more lies 0.62 eV higher.", "Some polarisation reaches 1 per μm at 4.82 eV, and at 5.03 eV all of them do, a spread of 0.20 eV. By axis, it is first reached at 5.03 eV across c and 4.82 eV along c.", "Up to 12 eV, the mean ε₂, smoothed by 0.1 eV, has 5 peaks, of which the lowest in energy and the most prominent are 1.6 at 5.7 eV, 4.0 at 7.7 eV, 4.9 at 9.1 eV and 7.0 at 11.6 eV."]}, "run_times": {"this_property": ["HSE06 single point with band energies (24 atoms, 3×3×3 k-mesh, bands at 5 k-points): 39 s on 16 vCPUs (AMD EPYC).", "r²SCAN+rVV10 single point with independent-particle optics (24 atoms, 50 k-points, 176 bands, k·p interpolation between the k-points): 73 s on 4 vCPUs (AMD EPYC).", "r²SCAN+rVV10 single point with independent-particle optics (24 atoms, 50 k-points, 1 k-point for the optics, 52 empty bands): 47 s on 4 vCPUs (AMD EPYC).", "Together these used 18 vCPU-minutes."]}}